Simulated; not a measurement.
{"formula": "Rb2MgPu3O12", "space_group": "P-1", "property": "electric field gradients and quadrupole couplings", "method": {"name": "r²SCAN+U (U = 1 eV on Pu)", "program": "dft", "known_error": "In our tests on 74 crystals, none a known magnet or with a U, 83 quadrupole couplings lay typically 10% from the measured ones, but small ones can be far off, and in four salts with nearly degenerate d orbitals Fe's Mössbauer splittings were mostly 1.6 to 3 times too large."}, "notes": ["The gradients are for atoms at rest. Vzz is the tensor's principal value of largest size. A coupling is the size of eQVzz/h, for the isotope's tabulated quadrupole moment Q (Stone, IAEA, INDC(NDS)-0833, 2021). A site's number counts its element's sites in the structure's order.", "Spin–orbit coupling is left out, which can move the gradients at and beside Pu. In our tests it moved some heavy elements' by next to nothing, and Bi's in Bi₂Se₃ by over half.", "The gradients are those of the magnetic state, whose order, uneven filling of the orbitals or slight distortion can give a site a gradient or an asymmetry that the structure's symmetry forbids. Where it makes a site's atoms differ, the largest is given. An NQR line leaves out the hyperfine field of that order, which would split it.", "The remaining notes are on the crystal's structure and ground state.", "With spin–orbit coupling a gap in r²SCAN+U is usually too narrow, so it needn't be nearer the real one than the gap without.", "r²SCAN+U can choose the wrong magnetic order, or give one to a crystal that really has none.", "With a U, an order of the f orbitals can distort a crystal far more than it really does."], "caution": "Some of these results are doubtful; see the notes after them.", "structure": {"cell": {"a": 7.276, "b": 7.345, "c": 7.368, "alpha": 64.94, "beta": 64.62, "gamma": 64.95}, "sites": [["Rb", "2i", 0.3666, 0.3842, 0.3569], ["Mg", "1a", 0, 0, 0], ["Pu", "1b", 0, 0, 0.5], ["Pu", "1c", 0, 0.5, 0], ["Pu", "1d", 0.5, 0, 0], ["O", "2i", 0.0444, 0.0733, 0.6853], ["O", "2i", 0.055, 0.6625, 0.6954], ["O", "2i", 0.07, 0.6851, 0.0511], ["O", "2i", 0.302, 0.9363, 0.3528], ["O", "2i", 0.3212, 0.9484, 0.9248], ["O", "2i", 0.3316, 0.3183, 0.9347]], "relaxed_in": "r²SCAN+U (U = 1 eV on Pu)", "starting_structure": "a calculated one from the Alexandria database"}, "values": {"sites": {"Rb": {"Vzz_1e21_V_per_m2": -0.41, "asymmetry": 0.72, "isotope": "87Rb", "quadrupole_coupling_size_MHz": 1.33, "highest_NQR_line_MHz": 0.722}, "Mg": {"Vzz_1e21_V_per_m2": -0.29, "asymmetry": 0.77, "Vzz_axis": "at 19° to its shortest bond (to O)", "isotope": "25Mg", "quadrupole_coupling_size_MHz": 1.4, "highest_NQR_line_MHz": 0.385}, "Pu1": {"Vzz_1e21_V_per_m2": null}, "Pu2": {"Vzz_1e21_V_per_m2": null}, "Pu3": {"Vzz_1e21_V_per_m2": null}, "O1": {"Vzz_1e21_V_per_m2": 6.15, "asymmetry": 0.46, "isotope": "17O", "quadrupole_coupling_size_MHz": 3.81, "highest_NQR_line_MHz": 1.1}, "O2": {"Vzz_1e21_V_per_m2": 5.47, "asymmetry": 0.47, "isotope": "17O", "quadrupole_coupling_size_MHz": 3.39, "highest_NQR_line_MHz": 0.977}, "O3": {"Vzz_1e21_V_per_m2": 6.12, "asymmetry": 0.26, "isotope": "17O", "quadrupole_coupling_size_MHz": 3.79, "highest_NQR_line_MHz": 1.12}, "O4": {"Vzz_1e21_V_per_m2": 6.0, "asymmetry": 0.66, "isotope": "17O", "quadrupole_coupling_size_MHz": 3.71, "highest_NQR_line_MHz": 1.04}, "O5": {"Vzz_1e21_V_per_m2": 5.23, "asymmetry": 0.47, "isotope": "17O", "quadrupole_coupling_size_MHz": 3.24, "highest_NQR_line_MHz": 0.935}, "O6": {"Vzz_1e21_V_per_m2": 4.13, "asymmetry": 0.91, "isotope": "17O", "quadrupole_coupling_size_MHz": 2.56, "highest_NQR_line_MHz": 0.687}}}, "ground_state": {"method": "r²SCAN+U", "program": "dft", "energy_above_hull_meV_per_atom": 69, "magnetic_order": "ferrimagnetic", "kind_of_order_is_decided_in_this_method": false}, "notes_on_the_results": {"notes": ["In 10²¹ V/m², Vzz comes out as +70.9 (asymmetry 0.86) at Pu1, +83.2 (asymmetry 0.43) at Pu2 and +86.9 (asymmetry 0.50) at Pu3. That isn't given as a value, since the f shell may be partly filled, and this calculation can't be relied on for which of its orbitals are filled.", "Where the asymmetry is near 1, Vzz's sign and axis say little.", "The remaining notes are on the crystal's structure and ground state.", "The crystal's relaxation began in space group R-3m with 18 atoms in the primitive cell, and didn't keep that symmetry.", "The ground state's moments on plutonium are the spins alone, without the orbital moments that spin–orbit coupling brings. The real moments on plutonium, and their order, may be quite different, or they may vanish.", "The magnetic order is undecided, since the lowest states are too close to rank with confidence.", "The electrons with a U may settle in several states, and this is the lowest that a search found in this cell."]}, "run_times": {"this_property": ["r²SCAN+U single point with electric field gradients (18 atoms, 144 k-points, spin-polarised): 79 s on 16 vCPUs (Intel Xeon)."]}}